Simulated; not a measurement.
{"step": "SiH4* + F* → SiH3* + HF*", "face": "C49-TiSi₂(021)", "about": "Part of a network of reactions for the thermal atomic layer deposition of TiSi2 on itself. The slab was cut from the crystal at rev-vdW-DF2's lattice (a = 3.537, b = 13.585, c = 3.572 Å), and is 8.6 Å thick, with its lowest 56% of atoms held and Si outermost. In rev-vdW-DF2 it had the lowest surface energy, by only 0.1%, of 34 endings of 9 low-index faces that aren't polar, each in its smallest cell, at chemical potentials midway between those of the film's equilibria with its two neighbouring solids. In rev-vdW-DF2's tests of this slab with Cl, CO and an adatom, a finer k-mesh than the energies' moved an energy of adsorption by up to 0.010 eV (0.7%), a wider cell (where the site was the same) by 0.01 eV (0.8%), and more held layers by 0.04 eV (3.3%), where the percentages are of those energies' mean size. By rev-vdW-DF2's static energies this ending would take up more Si even at the film's Si-poor limit, so a lone fragment here binds to a face that would probably be partly covered. The solid TiSi2 of a cycle's reactions is the usual form, against which this one's static energy is -0.015 eV an atom in rev-vdW-DF2. The film is taken to be this form of the crystal, though it may grow in another, or be amorphous.", "method": "Plane-wave PAW DFT in our DFT code. rev-vdW-DF2 made the structures and vibrations, from starts that learned potentials proposed, and r²SCAN+rVV10, optB88-vdW and RPBE are single points on those structures. optB88-vdW is close kin to rev-vdW-DF2, so their agreement shows little, and RPBE has no dispersion, so it binds large fragments too weakly. A star marks what is adsorbed. Each fragment is alone in its cell on a clean face, where a film that grows is crowded and rough. Energies are electronic, with no zero-point energy unless they say so. The slab is Ti30Si60, with its lowest 50 atoms held, in a cell of 1.36 nm² by 25 Å, with a dipole correction. Its k-mesh is 2×2 shifted for structures and 3×3 for energies, which are extrapolated from a Gaussian smearing of 0.2 eV. Each energy had a search for lower electronic states. rev-vdW-DF2's also tested for a magnet, and the other methods have spin only where it found one. Wavenumbers are with the slab held still, so by the reduced mass the stretch of a bond to one of its atoms is too low, by up to about half where that atom is much the lighter. Reactants and products are each at their lowest found, and apart, from runs that aren't among those timed here. For a metal complex that any cycle doses, a whole silane, H2, O2, O3 and N2O, that is only among the forms in which it lands from the gas. Atoms count as bonded within 1.22 times the sum of their covalent radii plus 0.1 Å, and hollows of different stacking aren't told apart.", "search": "The learned potential PET-MAD began 18 scans and 40 guesses with the bonds half made, and refined the lowest, which it also tried at 24 other places. Another learned potential climbed from 32 copies of the lowest tops. DFT tried 3 of the lowest paths, and a lower one may exist. Moves between sites and conformers are taken to be faster than the step. One calculator jumped between all these structures, which is the likely cause of any warning on its trajectory's energy.", "known_errors": ["Against 15 barriers of small molecules on Ru, Rh, Ir and NiAl, derived from measurements (three are those of functionals that match molecular beams, one of them RPBE), the mean absolute error was 0.41 eV (46% of the mean size) in rev-vdW-DF2, 0.50 (55%) in r²SCAN+rVV10, 0.35 (39%) in optB88-vdW and 0.16 (18%) in RPBE. On average rev-vdW-DF2 put the 7 from the gas 0.56 eV (77%) too low, the 5 splittings on the surface 0.29 eV (31%) too low and the 3 recombinations 0.28 eV (22%) too high. In rev-vdW-DF2, 29 differences between them of over 0.2 eV (0.87 on average) were 58% off, and 86% had the right sign. So rev-vdW-DF2 missed our pass mark (0.2 eV and 25%, with differences under 50% off and 85% right in sign). RPBE met it. Trends between faces are barely tested. No measured case had a halogen, a precursor or a large ligand, or was on Mo or a silicide.", "A random 162 steps were searched again on PET-MAD alone, about three times as hard and from another seed. In rev-vdW-DF2 its top was over 0.1 eV lower (about 14% of a typical barrier) in 24, and that much higher in 11. Only 10 of the lower ones were converged saddles that lead to the products, and those were at most 0.5 eV lower.", "As a test of the program alone, VASP made r²SCAN+rVV10 single points on the same structures for 1099 steps of smaller fragments without spin. Its barriers differed from our DFT code's by a mean 0.004 eV (0.6% of their mean size), and by at most 0.03."], "outcome": "The top is a saddle that was converged on DFT's forces, with a negative curvature along its mode. DFT relaxations from its two sides gave the structures before and after it. Those could stop at 0.05 eV/Å, so either may be a shelf and no true minimum.", "top_above_the_reactants_eV": {"rev-vdW-DF2": 1.4, "r²SCAN+rVV10": 1.47, "optB88-vdW": 1.46, "RPBE": 1.38, "range": "0.09 eV, 6% of their mean size (0.07 eV without RPBE)"}, "reaction_energy_eV": {"rev-vdW-DF2": 0.35, "r²SCAN+rVV10": 0.38, "optB88-vdW": 0.44, "RPBE": 0.18, "range": "0.26 eV, 77% of their mean size (0.09 eV without RPBE)", "signs": "agree"}, "rates": {"about": "By transition-state theory, at kT/h over the highest in free energy of the top and the two sides, with no tunnelling, diffusion or count of equivalent paths. Where two fragments meet, a constant is per site, and is to be multiplied by both coverages. The adsorbate's atoms vibrate harmonically on a rigid slab, with imaginary modes and those under 50 cm⁻¹ raised to that, which understates the entropy of what is loosely bound.", "°C": [200, 300, 400], "forward": {"rev-vdW-DF2_zero_point_change_to_the_top_eV": -0.11, "rev-vdW-DF2_prefactor_over_the_top_at_300_°C_per_s": "8.9e+12", "log10_rate_constant_per_s": {"rev-vdW-DF2": [-0.8, 1.6, 3.4], "r²SCAN+rVV10": [-1.6, 1.0, 2.9], "optB88-vdW": [-1.5, 1.1, 2.9], "RPBE": [-0.6, 1.8, 3.5], "range": [1.0, 0.8, 0.6], "range_without_RPBE": [0.8, 0.6, 0.5]}}, "backward": {"rev-vdW-DF2_zero_point_change_to_the_top_eV": -0.14, "rev-vdW-DF2_prefactor_over_the_top_at_300_°C_per_s": "2.4e+12", "log10_rate_constant_per_s": {"rev-vdW-DF2": [2.6, 4.3, 5.5], "r²SCAN+rVV10": [2.2, 4.0, 5.3], "optB88-vdW": [3.0, 4.7, 5.8], "RPBE": [1.0, 3.0, 4.5], "range": [2.0, 1.7, 1.3], "range_without_RPBE": [0.8, 0.7, 0.5]}}}, "in_rev-vdW-DF2": {"apart": {"SiH4*": "H to 1 Ti", "F*": "F to 1 Si and 1 Ti", "HF*": "no bond to the slab", "SiH3*": "Si to 1 Si and 1 Ti; H to 1 Ti"}, "along_the_path": {"before": {"eV_against_the_top_on_the_structures_mesh": -1.37, "parting_Si1–H5_Å": 1.49, "forming_H5–F6_Å": 4.95, "bonded": "F to 1 Si and 1 Ti"}, "top": {"eV_against_the_top_on_the_structures_mesh": 0.0, "parting_Si1–H5_Å": 1.81, "forming_H5–F6_Å": 1.31, "bonded": "Si to 1 Si; H to 1 Si; F to 1 Ti"}, "after": {"eV_against_the_top_on_the_structures_mesh": -0.45, "parting_Si1–H5_Å": 2.36, "forming_H5–F6_Å": 0.96, "bonded": "Si to 1 Si"}}, "at_the_top": {"bonds_to_the_slab_Å": {"Si1–Si(s)": [2.56], "H5–Si(s)": [1.77], "F6–Ti(s)": [2.03]}, "own_bonds_Å": {"Si1–H2": 1.49, "Si1–H3": 1.49, "Si1–H4": 1.49, "Si1–H5": 1.81}, "bader_charge_e": -0.55, "bader_charges_e": {"Si1": 2.25, "H2": -0.63, "H3": -0.64, "H4": -0.62, "H5": -0.21, "F6": -0.7}, "work_function_eV": {"clean": 4.95, "with_it": 4.72}, "d_band_centre_of_the_bonded_atoms_when_clean_eV": 1.01, "largest_move_of_a_slab_atom_Å": 0.36, "wavenumbers_cm-1": "755i 38 104 122 136 147 299 400 450 454 659 819 887 907 1009 2136 2168 2185", "structure_Å": "Si1 0.00 0.00 2.16; H2 -0.62 1.22 2.75; H3 -0.95 -1.14 2.22; H4 1.29 -0.37 2.81; H5 0.87 0.95 0.88; F6 1.71 1.93 1.10; Si(s) 0.07 0.04 -0.41; Ti(s) 1.97 2.23 -0.89"}}, "notes": ["SiH4* is taken as it lands from the gas, with no full bond from its Si to the slab. A form with one may be much lower, and may be the one in which it lands on another face."], "run_times": ["a search for a fragment's poses with the learned potential PET-MAD (95 atoms): 227 s on 16 vCPUs (Intel Xeon).", "a search for a step's saddles with the learned potential PET-MAD (96 atoms): 2,134 s on 16 vCPUs (AMD EPYC).", "rev-vdW-DF2 search for a saddle and its ends in our DFT code, with the learned potential PET-MAD choosing the steps, 2 runs (96 atoms): 797 to 2,064 s each on 16 vCPUs (AMD EPYC, Intel Xeon).", "rev-vdW-DF2 relaxation of a slab in our DFT code (90 atoms): 52 s on 16 vCPUs (Intel Xeon).", "rev-vdW-DF2 single point on a slab in our DFT code, with a search for lower electronic states, 3 runs (90 to 96 atoms): 31 to 283 s each on 16 vCPUs (AMD EPYC, Intel Xeon).", "r²SCAN+rVV10 single point on a slab in our DFT code, with a search for lower electronic states, 2 runs (90 to 96 atoms): 119 to 146 s each on 16 vCPUs (AMD EPYC).", "optB88-vdW single point on a slab in our DFT code, with a search for lower electronic states, 2 runs (90 to 96 atoms): 33 to 61 s each on 16 vCPUs (AMD EPYC).", "RPBE single point on a slab in our DFT code, with a search for lower electronic states, 2 runs (90 to 96 atoms): 32 to 44 s each on 16 vCPUs (AMD EPYC).", "searches for saddles and their ends with a learned potential, and not DFT (96 atoms): 11 s on one shared H100.", "rev-vdW-DF2 force constants of an adsorbate by finite differences in our DFT code (96 atoms): 720 s on 16 vCPUs (Intel Xeon)."]}